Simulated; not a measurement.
{"formula": "YInTeO6", "space_group": "P-31c", "property": "lattice thermal conductivity", "of": {"temperature_K": 600}, "method": {"name": "the phonons' Boltzmann equation with three-phonon, four-phonon and isotope scattering, and wave-like tunnelling between branches, on forces from r²SCAN", "program": "The DFT code, phono3py 4.13 and FourPhonon 1.3, with our own scripts for the force constants", "known_error": "In our test of r²SCAN near 300 K on 44 crystals that are bonded in three dimensions, it lay typically 13% above single crystals' measured values and 50% above polycrystals', and one in ten was off by a factor of 2."}, "notes": ["The crystal is taken as perfectly ordered, and any mixing of its elements on one kind of site, as in a solid solution, would usually lower the conductivity, and greatly if their masses differ widely.", "The conductivity is a mean over directions, for the perfect lattice as it is at 0 K, whether or not that survives to this temperature.", "The force constants were fitted to the forces in 78 randomly displaced supercells, with Born charges found by perturbation theory with r²SCAN.", "The strongest bonds set the cubic forces' share, which says little of a loosely held atom.", "The carriers' medians are weighted by the heat that each mode carries, and that of the free path needn't be the product of the other two. These medians follow whichever modes still carry the heat, so more scattering can raise them.", "Branches are counted from the lowest at each wavevector.", "The phonons' mesh has 405 wavevectors, and a listed mode's share of the heat is that of all its equivalent wavevectors together. The modes nearest Γ also stand for the longer waves that the mesh misses, so their shares, and those of the lowest frequencies, depend on the mesh.", "Tunnelling between branches is in the conductivity, and is left out of the shares of the heat and of the medians.", "Wavevectors q are in the reciprocal axes of the conventional cell.", "The values leave out spin–orbit coupling.", "The remaining notes are on the crystal's structure and ground state.", "The gap in r²SCAN is typically 20 to 30% too narrow, by our tests."], "values": {"conductivity_W_per_m_K": 4.5, "conductivity_by_axis_W_per_m_K": {"a": 4.9, "b": 4.9, "c": 3.6}, "isotopically_pure_conductivity_W_per_m_K": 4.5, "conductivity_in_100_nm_grains_W_per_m_K": 3.2, "conductivity_by_axis_within_one_100_nm_grain_W_per_m_K": {"a": 3.5, "b": 3.5, "c": 2.7}, "frequency_below_which_heat_is_carried_in_100_nm_grains_cm-1": {"50%": 73, "90%": 204}, "percent_of_heat_by_the_lowest_three_branches_in_100_nm_grains": 59, "lattice_thermal_diffusivity_mm2_per_s": 1.5, "isochoric_heat_capacity_MJ_per_m3_K": 2.9, "heat_carriers": {"median_free_path_nm": 27, "median_speed_km_per_s": 3.0, "median_lifetime_ps": 6.8, "percent_of_heat_capacity_that_carries_half_the_heat": 0.65}, "frequency_below_which_heat_is_carried_cm-1": {"50%": 61, "90%": 171}, "percent_of_heat_by_frequency_cm-1": {"0 to 50": 35, "50 to 100": 41, "100 to 150": 12, "150 to 200": 5, "200 to 250": 2, "250 to 300": 1, "over 300": 4}, "percent_of_heat_by_branch": {"1": 28, "2": 20, "3": 21, "4": 4, "5": 6, "6": 2, "7 to 54": 19}, "modes_that_carry_the_most_heat": [{"branch": 1, "at": "q = (1/9, 0, 1/5)", "equivalent_wavevectors": 12, "frequency_cm-1": 32, "speed_km_per_s": 3.0, "lifetime_ps": 42, "percent_of_heat": 7.6}, {"branch": 3, "at": "q = (1/9, 0, 0)", "equivalent_wavevectors": 6, "frequency_cm-1": 54, "speed_km_per_s": 6.6, "lifetime_ps": 14, "percent_of_heat": 7.0}, {"branch": 1, "at": "q = (1/9, 0, 0)", "equivalent_wavevectors": 6, "frequency_cm-1": 25, "speed_km_per_s": 3.1, "lifetime_ps": 47, "percent_of_heat": 5.3}, {"branch": 2, "at": "q = (1/9, 0, 1/5)", "equivalent_wavevectors": 12, "frequency_cm-1": 37, "speed_km_per_s": 3.7, "lifetime_ps": 20, "percent_of_heat": 5.2}, {"branch": 3, "at": "q = (1/9, 0, 1/5)", "equivalent_wavevectors": 12, "frequency_cm-1": 67, "speed_km_per_s": 6.0, "lifetime_ps": 6.6, "percent_of_heat": 4.7}, {"branch": 2, "at": "q = (1/9, 0, 0)", "equivalent_wavevectors": 6, "frequency_cm-1": 32, "speed_km_per_s": 3.9, "lifetime_ps": 20, "percent_of_heat": 3.5}, {"branch": 3, "at": "q = (0, 0, 1/5)", "equivalent_wavevectors": 2, "frequency_cm-1": 36, "speed_km_per_s": 5.0, "lifetime_ps": 30, "percent_of_heat": 2.8}, {"branch": 1, "at": "q = (1/9, 0, 2/5)", "equivalent_wavevectors": 12, "frequency_cm-1": 46, "speed_km_per_s": 2.8, "lifetime_ps": 18, "percent_of_heat": 2.2}], "heat_capacity_weighted_anharmonic_linewidth_percent_of_frequency": 2.5, "cubic_forces_at_classical_thermal_displacements_percent_of_harmonic": 19, "four_phonon_percent_of_heat_carrying_phonons_scattering": 6, "tunnelling_percent_of_conductivity": 9}, "structure": {"cell": {"a": 5.349, "c": 9.566}, "sites": [["Y", "2b", 0, 0, 0], ["In", "2c", "1/3", "2/3", 0.25], ["Te", "2d", "2/3", "1/3", 0.25], ["O", "12i", 0.0329, 0.3704, 0.6363]], "relaxed_in": "r²SCAN", "starting_structure": "a calculated one from the Alexandria database"}, "ground_state": {"method": "r²SCAN", "program": "dft", "energy_above_hull_meV_per_atom": 34, "magnetic_order": "none"}, "notes_on_the_results": {"notes": ["The conductivity would be 6% higher without four-phonon scattering, and 1% higher in the relaxation-time approximation.", "Our own correction for the longest sound waves, which phono3py's mesh samples poorly, gives 15% of the conductivity.", "The grains' walls are taken to scatter every phonon. The conductivity in grains includes 0.39 W/(m K) of tunnelling, which was calculated again with the walls' scattering added to the modes' widths. The values by axis within one grain include tunnelling.", "Tunnelling isn't calculated again for the mean values without four-phonon scattering and with one isotope of each element, but is held at 0.39 W/(m K).", "By the fitted force constants, the lowest optical mode at Γ is 99 cm⁻¹, moving the atoms mostly along c, with 93% of its kinetic energy on In; and the lowest mode of the waves that double the cell, at M, is 50 cm⁻¹, with 51% of its kinetic energy on In, 30% on Y and 10% on O. A mode can be low because its atoms are heavy, so these shares needn't show which atom is held most loosely.", "A separate calculation of its harmonic spectrum, by frozen waves, found no imaginary mode at its own wavevectors."]}, "run_times": {"this_property": ["Drawing of randomly displaced supercells: 2 s on 4 vCPUs (AMD EPYC).", "r²SCAN single point, 76 runs: from 7 s (54 atoms, 2×2×2 k-mesh) to 24 s (90 atoms, 2×2×2 k-mesh) on 16 vCPUs (AMD EPYC), summing to 15 min.", "r²SCAN single point, 6 runs (54 atoms, 6 k-points): 16 to 19 s each on 4 vCPUs (AMD EPYC), summing to 1.7 min.", "r²SCAN DFPT permittivity and Born charges with their ground state (18 atoms, 48 k-points, further k-points of its own for the field's response): 14 s on 16 vCPUs (AMD EPYC).", "phono3py and FourPhonon, phonon Boltzmann transport with three-phonon scattering and randomly sampled four-phonon processes, after a fit of force constants to given forces (18 atoms, 405 three-phonon q-points): 5.1 min on 16 vCPUs (AMD EPYC).", "Together these used 5.6 vCPU-hours."]}}